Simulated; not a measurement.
{"formula": "ScTiIrO6", "space_group": "P-31c", "property": "magnetocrystalline anisotropy and orbital moments", "method": {"name": "r²SCAN with spin–orbit coupling, by second variation with a local stand-in for r²SCAN's exchange–correlation kernel in the spins' response", "program": "dft", "known_error": "On insulators with first-row d³ or high-spin d⁵ ions in our tests, it missed the measured anisotropy by up to 0.35 meV per magnetic atom."}, "notes": ["These values belong to the calculated collinear order, which may well not be the real one, and another order would have others.", "Orbital moments are means over a site's atoms, within atomic spheres, in second variation, and positive where parallel to the atom's spin.", "With so heavy an element, second variation can be a third off a self-consistent result.", "With 4d and 5d ions we have set three insulators against measurements, whose sizes are uncertain by a factor of two or three. For SrRu₂O₆ and NaOsO₃ r²SCAN gave the measured easy axis, but a smaller size, by up to about five times, or fifteen with canting left out. For (NH₄)₂ReF₆, with rubidium standing in for its ammonium, it gave about twice the size that a powder's susceptibility suggests, and the other sign.", "The finest k-mesh has 2,048 points, with 116 empty bands and a smearing of 0.1 eV.", "The anisotropy is for 0 K, and includes the dipolar energy. We haven't tested the orbital moments against measurements.", "The remaining notes are on the crystal's structure and ground state.", "The magnetic orders were compared without spin–orbit coupling, which is strong on Ir, and can change which is lowest.", "r²SCAN can choose the wrong magnetic order, or give one to a crystal that really has none."], "caution": "Some of these results are doubtful; see the notes after them.", "values": {"anisotropy_constant_MJ_per_m3": 40.4, "anisotropy_energy_meV_per_magnetic_atom": 25, "easy_axis": "c", "direction_is_clear_of_the_known_error": true, "orbital_moments_μB": {"spins along c": {"Ti": 0.013, "Ir": 0.214, "O": 0.017}, "spins along [1 −1 0]": {"Ti": 0.024, "Ir": 0.229, "O": 0.014}}}, "structure": {"cell": {"a": 5.027, "c": 9.184}, "sites": [["Sc", "2b", 0, 0, 0], ["Ti", "2c", "1/3", "2/3", 0.25], ["Ir", "2d", "2/3", "1/3", 0.25], ["O", "12i", 0.0004, 0.3446, 0.1343]], "relaxed_in": "r²SCAN", "starting_structure": "a calculated one from the Alexandria database"}, "ground_state": {"method": "r²SCAN", "program": "dft", "energy_above_hull_meV_per_atom": 74, "magnetic_order": "antiferromagnetic", "kind_of_order_is_decided_in_this_method": false}, "notes_on_the_results": {"notes": ["Its anisotropy is larger than any that has been measured without f electrons, so it is probably much too high.", "In the calculated order, spins are parallel out to 5.03 Å, and opposed in all of the Ir–Ir pairs at 5.43 Å and in all at 7.40 Å. The real crystal's pattern can be another.", "Spin–orbit coupling is added to the collinear state by second variation. In r²SCAN the spin moments within atomic spheres are Ti ±0.03, Ir ±0.75, O ±0.13 μB.", "The easy axis is c. Spins at right angles to it, along [1 −1 0], cost 25.32 meV per magnetic atom more, so K = 40.37 MJ/m³, to within about 1.68 from the k-points and their smearing.", "In meV per magnetic atom, the energy along [1 −1 0] less that along c is made of +25.33 from spin–orbit coupling in second variation and −0.01 from the dipolar fields of every atom's moment, an anion's too (without a sample's shape). Half the change in each element's spin–orbit energy is Sc +0.02, Ti −0.08, Ir +21.81, O +0.20. That splits what two elements cause together equally between them, and would add up to the first part if second order were exact.", "The remaining notes are on the crystal's structure and ground state.", "The magnetic order is undecided, since the lowest states are too close to rank with confidence.", "The Ir ions lie on a symmetry axis and, by a rough count from the net moment, may have their d level partly filled, and no run started from a Jahn–Teller distortion that alternates from ion to ion. So r²SCAN could have missed a gap that needs such a distortion, or an order of the orbitals or charges.", "Without a U, the gap in r²SCAN of a compound with moments on an open d shell can be several times too narrow.", "By the formula's charges, its Ir has four 5d electrons, and in an octahedron spin–orbit coupling usually leaves such an ion with no moment (J = 0). So the real crystal may well have no moments on Ir, and no order of them. In our tests K₂OsBr₆ and Ba₂YIrO₆ kept their moments even with the coupling, though both are really non-magnetic (Warzanowski et al., doi:10.1103/PhysRevB.108.125120, 2023; and Hammerath et al., arXiv:1707.06027, 2017)."]}, "run_times": {"this_property": ["r²SCAN single point with force-theorem magnetic anisotropy, 2 runs (18 atoms, 256 k-points, spin-polarised): 53 s and 5.2 min (2,048-point k-mesh for the non-self-consistent bands) on 16 vCPUs (Intel Xeon).", "pymatgen, Ewald sums of magnetic dipoles: 1 s on 4 vCPUs (Intel Xeon).", "Together these used 97 vCPU-minutes."]}}